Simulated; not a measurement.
{"formula": "BaLaAuTe2Se", "space_group": "Cmcm", "property": "effective masses", "method": {"name": "r²SCAN+rVV10 without spin–orbit coupling or phonons, as the bare bands' conductivity masses, averaged over each edge's carriers at 300 K", "program": "The DFT code and BoltzTraP2 26.3.1", "known_error": "In our tests against HSE06 with spin–orbit coupling, r²SCAN's mean masses were 8% off for the electrons of 12 semiconductors and 13% off for the holes of nine, which were mostly too light."}, "notes": ["A carrier's mass is the harmonic mean over directions.", "The distance to the next band is the least at one k-point, among the states within 0.1 eV of the edge.", "Spin–orbit coupling on its heavy atoms can change the masses markedly.", "Coordinates of k are in the reciprocal axes of the conventional cell.", "The remaining notes are on the crystal's structure and ground state.", "Without spin–orbit coupling, a narrow gap in r²SCAN+rVV10 of a compound of Sb, Te, Hg or Tl can be too wide as well as too narrow.", "With spin–orbit coupling a gap in r²SCAN+rVV10 is usually too narrow, so it needn't be nearer the real one than the gap without."], "values": {"electron_mass_mₑ": 0.63, "electron_masses_by_direction_mₑ": {"along a": 0.41, "along c": 0.83, "along b": 0.92}, "electron_density_of_states_mass_mₑ": 0.84, "effective_density_of_conduction_states_at_300_K_per_cm3": 1.9e+19, "conduction_bottom_at": "near k = (0, 0.83, 0)", "distance_to_the_next_conduction_band_eV": 0.04, "hole_mass_mₑ": 0.5, "hole_masses_by_direction_mₑ": {"along a": 0.27, "along b": 0.59, "along c": 1.5}, "hole_density_of_states_mass_mₑ": 0.57, "effective_density_of_valence_states_at_300_K_per_cm3": 1.1e+19, "valence_top_at": "Γ", "distance_to_the_next_valence_band_eV": 0.07}, "structure": {"cell": {"a": 4.509, "b": 14.891, "c": 11.219}, "sites": [["Ba", "4c", 0, 0.2661, 0.25], ["La", "4a", 0, 0, 0], ["Au", "4c", 0, 0.5305, 0.25], ["Te", "8f", 0, 0.3518, 0.5605], ["Se", "4c", 0, 0.9263, 0.25]], "relaxed_in": "r²SCAN+rVV10", "starting_structure": "a calculated one from the Open Quantum Materials Database"}, "ground_state": {"method": "r²SCAN+rVV10", "program": "dft", "energy_above_hull_meV_per_atom": 19, "magnetic_order": "none"}, "run_times": {"this_property": ["r²SCAN+rVV10 single point with band energies, 6 runs (12 atoms, 24 k-points): from 10 s (bands at 34 k-points) to 32 s (bands at 320 k-points) on 16 vCPUs (AMD EPYC), summing to 2.3 min.", "r²SCAN+rVV10 single point with band energies (12 atoms, 24 k-points, bands at 1 k-point): 12 s on 4 vCPUs (AMD EPYC).", "BoltzTraP2, band interpolation and Boltzmann transport (12 atoms, 7 bands, 611 irreducible k-points): 12 s on 4 vCPUs (AMD EPYC).", "Together these used 38 vCPU-minutes."]}}